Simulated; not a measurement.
{"property": "capture of carriers at a defect's level", "host": "β-Si₃N₄", "formula": "Si3N4", "space_group": "P6_3/m", "defect": "Os on a site of Si", "symbol": "Os_Si", "level": "(0/-1)", "series": ["Capture at the levels of Os_Si in β-Si₃N₄", "Capture at the (0/-1) level of Os_Si in β-Si₃N₄, alone and with a neighbouring defect", "Capture at the (0/-1) level of defects on a site of Si in β-Si₃N₄", "Capture at the (0/-1) level of Os on a cation's site, in several hosts"], "method": "Every value is calculated by DFT, and not measured, in our plane-wave PAW DFT code. Each is under its method's name: the screened hybrid HSE06; DD-r²SCAN, which is r²SCAN with a share of 1/ε∞ = 0.248 of unscreened exact exchange; the middle-range hybrid HISS; or plain r²SCAN, whose gap is too narrow. The cell has 168 sites, on r²SCAN's lattice, with one mean-value k-point and smooth cutoffs centred on 480 eV (HSE06 and HISS) and 540 eV (DD-r²SCAN and r²SCAN). Each charge's start came from a search of many sites, shapes and spins in r²SCAN and HSE06. HSE06 relaxed those starts. To find two states that a downhill path joins, one charge's structure is then given the other charge and relaxed. Each method relaxed both states at those spins, and followed each along the line through the minima, with closed shells kept unpolarised. Lower electronic states were searched for at both minima's structures, and not at the other points. The points take a looser SCF tolerance than the default, which moved a test's energy by under 0.2 meV. Where the carrier leaves its orbital on the defect, the difference of the two curves is extended as a straight line. Levels have Kumagai and Oba's correction (Phys. Rev. B 89, 195205), and count from that method's own band edges. The ions beyond the cell are added, as a second vibration that a point charge displaces, to the relaxation energies, Huang–Rhys factors, light, barriers and cross-sections. Cross-sections follow Alkauskas, Yan and Van de Walle (Phys. Rev. B 90, 075202), on each method's anharmonic curves. All take HSE06's electron–phonon coupling with the bands within 26 meV of the edge, uncorrected for the cell's charge, and a point charge's Sommerfeld factor at HSE06's harmonic mean mass. That analysis is by our own code. There is no spin–orbit coupling, dispersion term, vibrational entropy or narrowing of the gap by vibrations.", "lab_check": {"result": "This kind missed most of the marks that were set before it was compared with measurements. Only its levels passed. The figures are HSE06's, mostly for Si, Ge and GaN, and no gate oxide or silicon nitride was checked.", "levels": "Passed in HSE06 and DD-r²SCAN, and missed in the other two. 55 of 57 were found, and missed by 0.13 eV on average (10% of the gap), and by up to 0.67. DD-r²SCAN's missed by 0.13, HISS's by 0.18 and r²SCAN's by 0.28. Differences within a host missed by 0.14 eV, which is 90% of their mean size, though those over 0.2 eV had the right sign in 93% of pairs. The only three in oxides (Ga₂O₃ and ZnO) were all about 0.4 eV too shallow (34 to 71% of their depth). HSE06's gaps of GaN and AlN are 8% too narrow, and the other hybrids' 5 to 16% too wide. Oxides' gaps may be further off.", "relaxation_energies": "Missed. 20 were too large by 0.17 eV on average (53% of the measured mean), as an offset and not a factor, and the other hybrids' were larger still. In GaN about 0.07 eV of that comes from how the measured ones are defined. Changes within a host were good to 28%, and those over 0.1 eV had the right sign in 96% of pairs. Ten phonon energies were 37% too low, largely as they leave out the ions beyond the cell.", "light": "Missed. All 16 energies were too low, by 0.45 eV on average (17%; DD-r²SCAN's missed by 12% and HISS's by 11%) and by up to 1.3 in ZnO, though changes over 0.2 eV within a host all had the right sign. Ten widths in GaN were within 11% on average, but their order was unreliable.", "cross_sections": "Missed badly. 30 of 44 got a value. The 16 that release under three times their relaxation energy were off by a median factor of 10, and by up to 10⁵. The other 14 were off by a median factor of about 6,000, and by up to 10¹⁰ or more, nearly all too low, as were all 7 at attractive centres.", "barriers": "Missed. The cross-sections' own had a value for only 11, which missed by 0.02 eV on average, or as much as their size. Of the 16 classical barriers on the curves, 8 were under 0.1 eV, and the rest were 0.12 to 2.3 eV. So a high barrier or a small cross-section here doesn't show that the real capture is slow."}, "known_error": "A random sample, of 69 levels of 25 defects, was repeated in HSE06 in a cell about twice as large, at one k-point. In gaps over 2 eV the levels moved by 0.3% of the gap on average, the relaxation energies by 1.5% of their mean and the barriers by 5% of theirs. In narrower gaps those were 1.3%, 7% and 27%, the last mostly in a few cases. Cross-sections typically moved under twofold, but at worst by over 10⁵ (in Ge). By the later, fuller set of those repeats, about one in nine distances between the minima, and one in seven Huang–Rhys factors, moved by 10% or more. Searching 26 crossings in all coordinates changed their barriers by about 20% of their mean, and lowered 5 by over 0.1 eV. In a small cell, VASP's HSE06 repeated 172 sums of the two relaxation energies to 0.3% of their mean in the wider gaps, and to 0.5% in the narrower. In one more it ended in another electronic state, and was 55% higher. A barrier that rests on an extended curve is rough. Searching 47 defects again, with three times the random moves, found a state that was over 0.1 eV lower at 5 of their 154 stable charges (3%), all in oxides.", "definitions": "Q is the mass-weighted distance along the straight line from the higher charge's minimum (x = 0) to the lower's (x = 1). A charge's relaxation energy is its energy at the other's structure above its own minimum. Its phonon energy is from the cell's curvature along Q about that minimum, and its Huang–Rhys factor counts the phonons in its relaxation. A barrier on the curves is the least classical energy at which the two states meet, with the carrier at its band's edge. Tunnelling or a crossing off the line can make a real activation energy far lower, and a repulsive centre's field adds to it. Marcus's is (released − λ)²/4λ, for the mean relaxation energy λ, where the two are within twofold. A capture is inverted if it releases more than the final charge's relaxation energy. Light's energies are vertical ones, between the level and that band's edge. They're given where they lie in the gap and both charges keep the carrier on the defect, and don't show that it glows. A width is at half height, for a Gaussian. It takes one vibration along the line for all those in the cell, and so is narrower than they would give wherever soft and stiff ones both take part. A cross-section is for direct capture by many phonons alone, into one final structure, and is the coefficient over √(3kT/m), with the density-of-states mass. It leaves out capture through excited or hydrogen-like states, other vibrations, Auger capture and light, so a real one can be far larger. The carrier is taken to be in its band, though many oxides trap holes by themselves. A host's atom between the sites, with an empty site beside it, has sometimes just swung aside by about 1 Å, with its bonds whole. A small v is a vacancy.", "notes_with_values_in_HSE06_unless_they_name_another_method": ["Some of these results are doubtful; see the notes after them."], "band_gap_eV": {"HSE06": 5.77, "DD-r²SCAN": 6.95, "HISS": 6.62, "r²SCAN": 4.99}, "level_above_valence_band_eV": {"HSE06": 3.43, "DD-r²SCAN": 3.93, "HISS": 3.88, "r²SCAN": 2.9}, "distance_between_the_minima_u½Å": {"HSE06": 2.09, "DD-r²SCAN": 2.09, "HISS": 2.06, "r²SCAN": 2.12}, "longest_move_of_an_atom_Å": {"HSE06": 0.15, "DD-r²SCAN": 0.15, "HISS": 0.15, "r²SCAN": 0.15}, "part_of_each_relaxation_energy_from_ions_beyond_the_cell_eV": 0.21, "states": [{"charge": 0, "net_spin_μB": 0, "structure_in_HSE06": "One Os lies 0.34 Å from a 4-fold site of Si, with 5 N at 1.84 to 2.56 Å.", "relaxation_energy_eV": {"HSE06": 0.83, "DD-r²SCAN": 0.87, "HISS": 0.88, "r²SCAN": 0.8}, "phonon_energy_meV": {"HSE06": 35, "DD-r²SCAN": 36, "HISS": 37, "r²SCAN": 33}, "Huang_Rhys_factor": {"HSE06": 20.0, "DD-r²SCAN": 20.0, "HISS": 20.0, "r²SCAN": 19.0}}, {"charge": -1, "net_spin_μB": 1, "structure_in_HSE06": "One Os lies 0.44 Å from a 4-fold site of Si, with 5 N at 1.89 to 2.46 Å.", "relaxation_energy_eV": {"HSE06": 0.81, "DD-r²SCAN": 0.84, "HISS": 0.87, "r²SCAN": 0.77}, "phonon_energy_meV": {"HSE06": 34, "DD-r²SCAN": 35, "HISS": 36, "r²SCAN": 33}, "Huang_Rhys_factor": {"HSE06": 19.0, "DD-r²SCAN": 20.0, "HISS": 20.0, "r²SCAN": 19.0}}], "electron_capture": {"reaction": "Os_Si(0) + e⁻ → Os_Si(-1)", "centre": "neutral", "energy_released_eV": {"HSE06": 2.34, "DD-r²SCAN": 3.02, "HISS": 2.74, "r²SCAN": 2.09}, "barrier_rests_on_an_extended_curve_in": "HSE06, DD-r²SCAN, HISS and r²SCAN", "Marcus's_barrier_eV": {"HSE06": 0.71, "DD-r²SCAN": 1.37, "HISS": 1.0, "r²SCAN": 0.55}, "emitted_light_eV": {"HSE06": 1.53, "DD-r²SCAN": 2.18, "HISS": 1.88, "r²SCAN": 1.32}, "its_width_at_0_K_eV": {"HSE06": 0.51, "HISS": 0.52}, "absorbed_light_that_frees_the_carrier_eV": {"HSE06": 3.16, "DD-r²SCAN": 3.89, "HISS": 3.62, "r²SCAN": 2.89}, "doubts_on_the_cross_section": "With the coupling at Os_Si(0) instead, HSE06 gives 5.3e-22 cm².", "direct_multiphonon_cross_section_at_300_K_cm²": {"HSE06": 6e-21, "DD-r²SCAN": "under 1e-24", "HISS": 7e-23, "r²SCAN": 9.6e-20}, "in_HSE06": {"coupling_eV_per_u½Å": 0.012, "coupling_taken_at": "Os_Si(-1)", "Sommerfeld_factor_at_300_K": 1.0, "coefficient_at_300_K_cm³_per_s": 8.3e-14, "cross_section_cm²": {"150 K": 2.4e-21, "450 K": 2.1e-20}, "its_activation_energy_near_300_K_eV": 0.06}}, "hole_capture": {"reaction": "Os_Si(-1) + h⁺ → Os_Si(0)", "centre": "attractive", "energy_released_eV": {"HSE06": 3.43, "DD-r²SCAN": 3.93, "HISS": 3.88, "r²SCAN": 2.9}, "barrier_on_the_curves_eV": {"DD-r²SCAN": "over 2.5", "HISS": "over 2.5"}, "Marcus's_barrier_eV": {"HSE06": 2.09, "DD-r²SCAN": "over 2.5", "HISS": "over 2.5", "r²SCAN": 1.43}, "emitted_light_eV": {"HSE06": 2.6, "DD-r²SCAN": 3.07, "HISS": 3.0, "r²SCAN": 2.1}, "its_width_at_0_K_eV": {"HSE06": 0.52, "DD-r²SCAN": 0.53, "HISS": 0.53, "r²SCAN": 0.51}, "absorbed_light_that_frees_the_carrier_eV": {"HSE06": 4.24, "DD-r²SCAN": 4.78, "HISS": 4.75, "r²SCAN": 3.66}, "doubts_on_the_cross_section": "In HSE06 the capture releases over three times its relaxation energy, where one vibration gives far too little, and other routes usually take over. The coupling is that of one of several orbitals of nearly the same energy, so the carrier's own may differ. An attractive centre often captures much faster through its hydrogen-like states.", "direct_multiphonon_cross_section_at_300_K_cm²": {"HSE06": "under 1e-24", "DD-r²SCAN": "under 1e-24", "HISS": "under 1e-24", "r²SCAN": 7.8e-23}, "in_HSE06": {"coupling_eV_per_u½Å": 0.02, "coupling_taken_at": "Os_Si(0)", "Sommerfeld_factor_at_300_K": 21.0}}, "agreement_between_methods": {"the_level_lies": {"in the gap's upper half": "HSE06, DD-r²SCAN, HISS and r²SCAN"}, "the_lower_barrier_on_the_curves_is": {"the electron's": "HSE06, DD-r²SCAN, HISS and r²SCAN"}, "the_electron's_capture_is": {"inverted": "HSE06, DD-r²SCAN, HISS and r²SCAN"}, "the_hole's_capture_is": {"inverted": "HSE06, DD-r²SCAN, HISS and r²SCAN"}, "range_of_λ_among_the_hybrids_as_percent_of_its_mean": 7}, "atoms_in_HSE06": {"orbital_that_takes_the_carrier": "By Löwdin's projections at x = 0.5 and one k-point, which can make like atoms differ, it has 57% on Os1 (mostly d), 11% on N1 (mostly p), 7% on N3 (mostly p) and 7% on N2 (mostly p), and 1% on the half of the atoms that is furthest from the defect.", "bonds_and_near_distances_that_change_most_Å_from_0_to_-1": ["N5–Os1 2.563 → 2.458", "N4–Os1 2.027 → 2.100", "N3–Os1 1.937 → 2.008", "N2–Os1 1.937 → 2.007", "Si1–N1 1.731 → 1.675", "N1–Os1 1.841 → 1.895"], "columns": "atom | place at x = 0, in Å from the defect's middle | move to x = 1, in Å | moments at x = 0 and 1, in μB | Bader charges likewise", "nearest_atoms": ["Os1 | 0.00 0.00 0.00 | -0.04 0.11 0.00 | 0.00 0.66 | 1.55 1.27", "N1 | 0.51 1.77 0.00 | 0.08 0.13 0.00 | 0.00 0.04 | -1.90 -2.06", "N2 | -0.57 -0.83 -1.65 | -0.01 -0.09 0.01 | 0.00 0.06 | -2.03 -2.12", "N3 | -0.57 -0.83 1.65 | -0.01 -0.09 -0.01 | 0.00 0.06 | -2.03 -2.13", "N4 | 1.82 -0.88 0.00 | 0.02 0.06 0.00 | 0.00 0.02 | -2.04 -2.12", "N5 | -2.15 1.39 0.00 | 0.02 0.00 0.00 | 0.00 0.00 | -2.31 -2.31", "Si1 | 2.16 2.27 0.00 | 0.05 0.04 0.00 | 0.00 0.01 | 3.19 3.20", "N6 | 1.95 3.98 0.00 | 0.10 0.05 0.00 | 0.00 0.01 | -2.39 -2.40"]}, "curves_in_HSE06": {"columns": "x | Q in u½Å | the cell's energy in eV above its own minimum, of Os_Si(0) | of Os_Si(-1). Brackets mark a point that the curve leaves out, as one charge's electrons are changing their state there or before it, and a dash one that wasn't obtained.", "points": ["-2.06 | -4.30 | 2.594 | –", "-1.50 | -3.14 | 1.395 | –", "-0.98 | -2.05 | 0.598 | –", "-0.47 | -0.99 | 0.140 | (1.051)", "0.00 | 0.00 | 0.000 | 0.600", "0.25 | 0.52 | 0.039 | 0.340", "0.50 | 1.04 | 0.156 | 0.152", "0.75 | 1.57 | 0.351 | 0.038", "1.00 | 2.09 | 0.622 | 0.000", "1.48 | 3.09 | 1.347 | 0.142", "1.99 | 4.15 | 2.395 | 0.600", "2.50 | 5.23 | 3.742 | 1.398", "3.06 | 6.38 | 5.433 | 2.596"]}, "host_crystal": {"primitive_cell_Å": ["0.0000 0.0000 -2.9061", "3.8027 -6.5865 0.0000", "-7.6055 0.0000 0.0000"], "supercell_matrix": [[0, 2, 1], [0, 1, -1], [-4, -1, 0]], "nearest_image_Å": 13.2, "means_over_directions_in_r²SCAN": {"optical_permittivity": 4.02, "static_permittivity": 7.75, "mean_longitudinal_optical_phonon_meV": 130}, "masses_of_one_band_and_valley_in_HSE06": {"electron": {"density_of_states": 0.71, "harmonic_mean": 0.47}, "hole": {"density_of_states": 1.0, "harmonic_mean": 0.96}}}, "notes_on_the_results": {"notes_with_values_in_HSE06_unless_they_name_another_method": ["In DD-r²SCAN and r²SCAN the carrier changes its orbital on the defect between the minima. The curves keep to one orbital, so barriers beyond that change are less sure."]}, "run_times": ["HSE06 relaxation and search for lower electronic states in our DFT code, 3 runs (168 atoms): 30 to 46 s each on one H200.", "HSE06 in our DFT code: both charges' relaxations, the points of both curves, and the searches for lower electronic states (168 atoms): 187 s on one H200.", "HSE06 relaxation of the perfect supercell, and band edges in the primitive cell, in our DFT code (168 atoms): 27 s on one H200.", "HSE06 electron–phonon couplings with the band edges in our DFT code (168 atoms): 108 s on one H200.", "DD-r²SCAN in our DFT code: both charges' relaxations, the points of both curves, and the searches for lower electronic states (168 atoms): 374 s on one H200.", "DD-r²SCAN relaxation of the perfect supercell, and band edges in the primitive cell, in our DFT code (168 atoms): 16 s on one H200.", "HISS in our DFT code: both charges' relaxations, the points of both curves, and the searches for lower electronic states (168 atoms): 414 s on one H200.", "HISS relaxation of the perfect supercell, and band edges in the primitive cell, in our DFT code (168 atoms): 37 s on one H200.", "r²SCAN in our DFT code: both charges' relaxations, the points of both curves, and the searches for lower electronic states (168 atoms): 635 s on 32 vCPUs (AMD EPYC).", "r²SCAN relaxation of the perfect supercell, and band edges in the primitive cell, in our DFT code (168 atoms): 9 s on 32 vCPUs (AMD EPYC)."]}